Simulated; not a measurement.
{"molecule": "TaCl2I", "what": "How dichloroiodotantalum ionises, takes up an electron and breaks into ions, in the gas", "formula": "Cl2ITa", "about": "Each species is calculated as one molecule in vacuum, in its lowest form found. Molecules are chosen to fill series, and some have never been made.", "series": ["The ions of MCl2I, in the gas", "The ions of TaCl2X, in the gas", "The ions of TaClₙI, in the gas", "The ions of TaCl₃₋ₙIₙ, in the gas", "Ions by the loss of Cl from MCl2I, in the gas", "Ions by the loss of Cl from TaCl2X, in the gas", "Ions by the loss of Cl from TaClₙI, in the gas", "Ions by the loss of I from MCl2I, in the gas", "Ions by the loss of X from TaCl2X, in the gas", "Ions by the loss of I from TaClₙI, in the gas"], "method": {"program": "PySCF 2.15.1, with density fitting. Our own code converges most of its orbitals, by direct minimisation, moves the atoms, and does some of its sums in a faster order.", "structures": "Relaxed in ωB97X-D3(BJ) and def2-TZVP (def2-SVP on C and H past 12 atoms), with core potentials beyond Kr, and with diffuse s and p functions for an anion. Differences of its forces gave the harmonic vibrations. Hirshfeld's charges and spins rest on spherical, spin-restricted Hartree–Fock atoms in their ground configurations, with fractional fillings.", "search": "A neutral's shapes, conformers and spins were searched with the learned potential OrbMol-v2, and then with DFT. Each ion was relaxed in its likely spins, first in def2-SVP, from the neutral's structure, from forms that the potential proposed and, with up to 8 atoms, from stretched and bent ones. It's the lowest form that any start reached, even if its bonds changed. Other isomers weren't searched for, and may lie lower.", "energies": "Differences of single points on those structures, with all electrons and scalar relativity (X2C), in x2c-TZVPPall with diffuse s, p and d functions (on H, x2c-TZVPall with a diffuse s). Each electronic state is the lowest found in ωB97X-D3(BJ), and the other methods start from it. Open shells are unrestricted, and so is a singlet where that was found to lower it. The main method is ωB97M-V, whose VV10 term is added after convergence, and B2GP-PLYP is a double hybrid. Each species has the spin that is lowest in ωB97M-V, unless all three other functionals put another lower. PBE0, and r²SCAN more so, tend to spread a hole or an extra electron too widely, which makes such ions too stable. An anion counts only if it holds its electron, in ωB97M-V and at its own structure, since the energy of one that doesn't depends on the basis.", "CCSD(T)": "On BHandHLYP's determinant of the same state, in x2c-QZVPPall with diffuse s to f functions (on H, x2c-TZVPPall with diffuse s and p). The empty orbitals are cut to the natural ones with fillings over about 10⁻⁴, and MP2 adds the rest. The valence is correlated, with the outer core of groups 1 to 12 and the filled d shell of groups 13 and 14. It isn't extrapolated to a complete basis.", "shared_terms": "Every method's value includes the same spin–orbit shift, from two-component X2C with Boettger's screening, in a split-valence basis, with 30% exact and 70% non-collinear Slater exchange, whose spin part is scaled where a transition metal's spin would otherwise change. In tests that scaling itself lowered a state by up to 0.14 eV (2% of an ionisation energy), and which states had it isn't recorded. The shift can also miss much of a degenerate level's lowering, which matters most in small radicals of heavy metals. Adiabatic values and thresholds are for 0 K, with the same unscaled zero-point energies. Vertical ones have none. An affinity is positive where the anion lies below the neutral.", "neutrals_whose_search_was_refined_in_PBE0-D3(BJ)_in_dft": ["TaCl2"]}, "checks_against_measurements": ["On 24 measured vertical ionisation energies of transition metals' compounds (d⁰ and d¹⁰ halides and oxides, metallocenes and two carbonyls), ωB97M-V is off by a mean of 0.22 eV (2.3%), which passes the limit of 5% that was set beforehand, as do its trends. It had no case like this one, so this counts as unchecked.", "On 23 measured adiabatic ionisation energies of transition metals' compounds (small oxides, carbonyls, Cp compounds and three monofluorides), ωB97M-V is off by a mean of 0.22 eV (2.9%), which passes the limit of 5% that was set beforehand, as do its trends. It had no case like this one, so this counts as unchecked.", "On 36 measured adiabatic electron affinities of transition metals' compounds (mostly oxides and carbonyls, with only two halides), ωB97M-V is off by a mean of 0.20 eV (9.8%), which passes the limit of 12% that was set beforehand, as do its trends. It had no case like this one, so this counts as unchecked.", "On 14 measured vertical detachment energies (two thirds of them of metal halides' closed-shell anions), ωB97M-V is off by a mean of 0.13 eV (2.7%), but that is too few to judge. It gave no value for 1 more. Its mean signed error is -2.0%, and its largest is 0.22 eV. Its differences between related molecules are 17% off, and 5 of the 5 that are clearly not zero have the right sign. The other methods' mean errors are PBE0-D3(BJ) 11.1% on 14, r²SCAN-D4 15.0% on 14, B2GP-PLYP-D3(BJ) 5.4% on 14, CCSD(T) 1.2% on 14.", "On 16 measured thresholds of dissociative ionisation (of halomethanes, three hydrides and three carbonyls), ωB97M-V is off by a mean of 0.25 eV (2.1%), which passes the limit of 3% that was set beforehand, as do its trends. It had no case like this one, so this counts as unchecked.", "Vertical affinities and the other thresholds have no check of their own."], "check_of_the_search": "120 of these molecules, of up to 25 atoms, were drawn at random and calculated again from other starts, with twice the search. Of 63 main-group ones, 59 kept their ionisation energies and adiabatic affinity within 0.05 eV (about 0.5% of an ionisation energy), and in 1 a value changed by over 0.2 eV or only one search found the ion. Of 57 with a transition metal, 54 kept their ionisation energies and adiabatic affinity within 0.05 eV (about 0.5% of an ionisation energy), and in none a value changed by over 0.2 eV or only one search found the ion.", "check_in_a_second_code": "Psi4 1.11 repeated ωB97M-V's single points for 56 small molecules drawn at random, from its own first guess and with no search for the electronic state. Of 99 adiabatic ionisation energies and affinities, 88 agree within 0.02 eV (about 0.2% of an ionisation energy, or 1% of an affinity), and 9 differ by over 0.1 eV. In 8 of those Psi4's total energies are the higher, as they would be if it stopped in a higher state. The median difference is 0.3 meV. ", "doubts": ["ωB97X-D3(BJ)'s bonds from iodine to heavy atoms are often 1 to 2% shorter than PBE0-D3(BJ)'s, and probably too short and stiff. We estimate that this lowers every method's vertical affinity and detachment energy by about 0.05 eV for each iodine, and by up to 0.3 eV (10 to 17%) in SnI4.", "Some of these results are doubtful; see the notes after them."], "ionisation": {"vertical_ionisation_energy": {"eV": {"ωB97M-V": 7.63, "PBE0-D3(BJ)": 7.52, "r²SCAN-D4": 7.4, "B2GP-PLYP-D3(BJ)": 7.35, "CCSD(T)": 7.41}, "agreement": "They agree on its sign, and span 0.28 eV (4% of ωB97M-V's).", "of_which_eV": {"spin–orbit": 0.03}}, "adiabatic_ionisation_energy": {"eV": {"ωB97M-V": 7.43, "PBE0-D3(BJ)": 7.33, "r²SCAN-D4": 7.23, "B2GP-PLYP-D3(BJ)": 7.19, "CCSD(T)": 7.29}, "agreement": "They agree on its sign, and span 0.24 eV (3% of ωB97M-V's).", "of_which_eV": {"zero-point": 0.01, "spin–orbit": 0.03}}, "the_ion's_relaxation_from_the_neutral's_structure_in_ωB97M-V_eV": -0.21, "the_orbital_that_is_emptied_in_ωB97M-V": {"percent_on": {"Ta 5d": 73, "I 5p": 18, "Cl 3p": 5}, "rms_radius_Å": 1.7, "without_that_electron_it_is_a": "doublet"}}, "attachment": {"vertical_electron_affinity": {"eV": {"ωB97M-V": 1.35, "PBE0-D3(BJ)": 1.41, "r²SCAN-D4": 1.33, "B2GP-PLYP-D3(BJ)": 1.26, "CCSD(T)": 1.32}, "agreement": "They agree on its sign, and span 0.15 eV (11% of ωB97M-V's).", "of_which_eV": {"spin–orbit": -0.04}}, "adiabatic_electron_affinity": {"eV": {"ωB97M-V": 1.63, "PBE0-D3(BJ)": 1.62, "r²SCAN-D4": 1.56, "B2GP-PLYP-D3(BJ)": 1.51, "CCSD(T)": 1.6}, "agreement": "They agree on its sign, and span 0.12 eV (7% of ωB97M-V's).", "of_which_eV": {"zero-point": 0.01, "spin–orbit": -0.05}}, "anion's_vertical_detachment_energy": {"eV": {"ωB97M-V": 1.88, "PBE0-D3(BJ)": 1.91, "r²SCAN-D4": 1.84, "B2GP-PLYP-D3(BJ)": 1.77, "CCSD(T)": 1.83}, "agreement": "They agree on its sign, and span 0.14 eV (7% of ωB97M-V's).", "of_which_eV": {"spin–orbit": -0.1}}, "the_ion's_relaxation_from_the_neutral's_structure_in_ωB97M-V_eV": -0.27, "the_extra_electron's_orbital_in_the_relaxed_anion_in_ωB97M-V": {"percent_on": {"Ta 5d": 83, "Cl 3p": 12, "beyond the free atoms' filled and partly filled shells": 5}, "rms_radius_Å": 1.5, "without_that_electron_it_is_a": "triplet"}}, "breaking": {"a_threshold_is": "The least energy that an electron has to bring, for two parts at rest in their lowest forms. An ion can appear later than that, since no barrier or rate of breaking is calculated, and attachment happens only at the molecule's resonances, which aren't calculated either. A negative threshold means that the step gives out energy. To break a bond into neutrals or an ion pair, an electron usually has to excite the molecule first, which can take several eV more than the energy given. Only the breaks that are listed were calculated, and another, such as one within a ligand or the loss of H2 or HX, may need less.", "breaks": [{"parts": [{"species": "TaClI", "name": "chloroiodotantalum", "spins": {"TaClI": "quartet"}, "notes": ["Its ions weren't calculated here."]}, {"species": "Cl", "name": "chlorine atom", "spins": {"Cl": "doublet", "Cl⁺": "triplet", "Cl⁻": "singlet"}, "in_ωB97M-V_eV": {"adiabatic ionisation energy": 12.99, "adiabatic electron affinity": 3.59}}], "thresholds": [{"bond dissociation energy at 0 K": "TaCl2I → TaClI + Cl", "eV": {"ωB97M-V": 4.87, "PBE0-D3(BJ)": 4.79, "r²SCAN-D4": 4.88, "B2GP-PLYP-D3(BJ)": 4.82, "CCSD(T)": 4.73}, "agreement": "They agree on its sign, and span 0.15 eV (3% of ωB97M-V's).", "of_which_eV": {"zero-point": -0.04, "spin–orbit": 0.01}}, {"dissociative ionisation": "e⁻ + TaCl2I → TaClI + Cl⁺ + 2 e⁻", "eV": {"ωB97M-V": 17.85, "PBE0-D3(BJ)": 17.76, "r²SCAN-D4": 17.9, "B2GP-PLYP-D3(BJ)": 17.71, "CCSD(T)": 17.63}, "agreement": "They agree on its sign, and span 0.27 eV (2% of ωB97M-V's).", "of_which_eV": {"zero-point": -0.04, "spin–orbit": 0.03}, "dissociation_energy_of_TaCl2I⁺_into_these_in_ωB97M-V_eV": 10.43}, {"dissociative attachment": "e⁻ + TaCl2I → TaClI + Cl⁻", "eV": {"ωB97M-V": 1.28, "PBE0-D3(BJ)": 1.27, "r²SCAN-D4": 1.31, "B2GP-PLYP-D3(BJ)": 1.31, "CCSD(T)": 1.21}, "agreement": "They agree on its sign, and span 0.10 eV (8% of ωB97M-V's).", "of_which_eV": {"zero-point": -0.04, "spin–orbit": 0.05}, "dissociation_energy_of_TaCl2I⁻_into_these_in_ωB97M-V_eV": 2.91}]}, {"parts": [{"species": "TaCl2", "name": "tantalum dichloride", "spins": {"TaCl2": "quartet", "TaCl2⁺": "triplet", "TaCl2⁻": "triplet"}, "in_ωB97M-V_eV": {"adiabatic ionisation energy": 7.72, "adiabatic electron affinity": 1.7}}, {"species": "I", "name": "iodine atom", "spins": {"I": "doublet", "I⁺": "triplet", "I⁻": "singlet"}, "in_ωB97M-V_eV": {"adiabatic ionisation energy": 10.32, "adiabatic electron affinity": 2.92}}], "thresholds": [{"bond dissociation energy at 0 K": "TaCl2I → TaCl2 + I", "eV": {"ωB97M-V": 3.28, "PBE0-D3(BJ)": 3.34, "r²SCAN-D4": 3.38, "B2GP-PLYP-D3(BJ)": 3.43, "CCSD(T)": 3.23}, "agreement": "They agree on its sign, and span 0.20 eV (6% of ωB97M-V's).", "of_which_eV": {"zero-point": -0.03, "spin–orbit": -0.22}}, {"dissociative ionisation": "e⁻ + TaCl2I → TaCl2⁺ + I + 2 e⁻", "eV": {"ωB97M-V": 11.0, "PBE0-D3(BJ)": 11.1, "r²SCAN-D4": 11.07, "B2GP-PLYP-D3(BJ)": 11.14, "CCSD(T)": 11.05}, "agreement": "They agree on its sign, and span 0.14 eV (1% of ωB97M-V's).", "of_which_eV": {"zero-point": -0.01, "spin–orbit": -0.33}, "dissociation_energy_of_TaCl2I⁺_into_these_in_ωB97M-V_eV": 3.57}, {"dissociative ionisation": "e⁻ + TaCl2I → TaCl2 + I⁺ + 2 e⁻", "eV": {"ωB97M-V": 13.6, "PBE0-D3(BJ)": 13.7, "r²SCAN-D4": 13.76, "B2GP-PLYP-D3(BJ)": 13.7, "CCSD(T)": 13.48}, "agreement": "They agree on its sign, and span 0.28 eV (2% of ωB97M-V's).", "of_which_eV": {"zero-point": -0.03, "spin–orbit": -0.43}, "dissociation_energy_of_TaCl2I⁺_into_these_in_ωB97M-V_eV": 6.18}, {"dissociative attachment": "e⁻ + TaCl2I → TaCl2⁻ + I", "eV": {"ωB97M-V": 1.58, "PBE0-D3(BJ)": 2.0, "r²SCAN-D4": 2.18, "B2GP-PLYP-D3(BJ)": 1.87, "CCSD(T)": 1.61}, "agreement": "They agree on its sign, and span 0.60 eV (38% of ωB97M-V's).", "of_which_eV": {"zero-point": -0.03, "spin–orbit": -0.28}, "dissociation_energy_of_TaCl2I⁻_into_these_in_ωB97M-V_eV": 3.21}, {"dissociative attachment": "e⁻ + TaCl2I → TaCl2 + I⁻", "eV": {"ωB97M-V": 0.35, "PBE0-D3(BJ)": 0.37, "r²SCAN-D4": 0.38, "B2GP-PLYP-D3(BJ)": 0.52, "CCSD(T)": 0.29}, "agreement": "They agree on its sign, and span 0.23 eV (66% of ωB97M-V's).", "of_which_eV": {"zero-point": -0.03, "spin–orbit": 0.09}, "dissociation_energy_of_TaCl2I⁻_into_these_in_ωB97M-V_eV": 1.98}, {"ion pair": "e⁻ + TaCl2I → TaCl2⁺ + I⁻ + e⁻", "eV": {"ωB97M-V": 8.07, "PBE0-D3(BJ)": 8.13, "r²SCAN-D4": 8.07, "B2GP-PLYP-D3(BJ)": 8.23, "CCSD(T)": 8.11}, "agreement": "They agree on its sign, and span 0.16 eV (2% of ωB97M-V's).", "of_which_eV": {"zero-point": -0.01, "spin–orbit": -0.02}}]}], "notes": ["Some or all of the channels that give an ion of TaClI are missing here, and they may need much less than those given."]}, "structures": [{"species": "TaCl2I", "spin": "triplet", "⟨S²⟩_in_ωB97M-V": 2.01, "spins_relaxed": ["singlet", "triplet"], "electronic_energies_of_other_low_spins_over_this_one_eV": {"singlet": {"ωB97M-V": 0.05, "PBE0-D3(BJ)": 0.15, "r²SCAN-D4": 0.07, "B2GP-PLYP-D3(BJ)": 0.07, "note": "This is a mixture of spins (⟨S²⟩ is 0.63 in ωB97M-V), so the pure singlet's gap may differ much."}}, "starts_relaxed": {"by the learned potential": 34, "by DFT": 10}, "in_ωB97X-D3(BJ)": {"parts": [{"part": "Ta", "count": 1, "Hirshfeld_charge_e": 0.41, "Hirshfeld_spin": 1.8}, {"part": "Cl", "count": 2, "distances_Å": {"Ta–Cl": 2.272}, "Hirshfeld_charge_e": -0.14, "Hirshfeld_spin": 0.04}, {"part": "I", "count": 1, "distances_Å": {"Ta–I": 2.616}, "Hirshfeld_charge_e": -0.13, "Hirshfeld_spin": 0.13}], "angles_degrees": {"Cl–Ta–Cl": [131], "Cl–Ta–I": [115]}, "zero_point_energy_eV": 0.076, "harmonic_wavenumbers_cm⁻¹": "56 61 86 226 402 402", "atoms_Å": "Ta 0.000 0.000 0.000; Cl -0.249 1.110 -1.967; Cl -1.468 -0.365 1.696; I 2.376 -1.026 0.379"}}, {"species": "TaCl2I⁺", "spin": "doublet", "⟨S²⟩_in_ωB97M-V": 0.75, "spins_relaxed": ["doublet", "quartet"], "starts_relaxed": {"by the learned potential": 40, "by DFT": 10}, "in_ωB97X-D3(BJ)": {"parts": [{"part": "Ta", "count": 1, "Hirshfeld_charge_e": 0.71, "Hirshfeld_spin": 1.0}, {"part": "Cl", "count": 2, "distances_Å": {"Ta–Cl": 2.207}, "Hirshfeld_charge_e": 0.04, "Hirshfeld_spin": 0.01}, {"part": "I", "count": 1, "distances_Å": {"Ta–I": 2.519}, "Hirshfeld_charge_e": 0.21, "Hirshfeld_spin": -0.01}], "angles_degrees": {"Cl–Ta–Cl": [122], "Cl–Ta–I": [119]}, "zero_point_energy_eV": 0.088, "harmonic_wavenumbers_cm⁻¹": "29 77 99 267 463 480", "atoms_Å": "Ta 0.000 0.000 0.000; Cl -0.360 1.123 -1.865; Cl -1.566 -0.216 1.541; I 2.271 -1.012 0.404"}}, {"species": "TaCl2I⁻", "spin": "quartet", "⟨S²⟩_in_ωB97M-V": 3.76, "spins_relaxed": ["doublet", "quartet"], "electronic_energies_of_other_low_spins_over_this_one_eV": {"doublet": {"ωB97M-V": 0.22, "PBE0-D3(BJ)": 0.4, "r²SCAN-D4": 0.29, "B2GP-PLYP-D3(BJ)": 0.21}}, "starts_relaxed": {"by the learned potential": 40, "by DFT": 16}, "in_ωB97X-D3(BJ)": {"parts": [{"part": "Ta", "count": 1, "Hirshfeld_charge_e": 0.04, "Hirshfeld_spin": 2.65}, {"part": "Cl", "count": 2, "distances_Å": {"Ta–Cl": 2.377}, "Hirshfeld_charge_e": -0.34, "Hirshfeld_spin": 0.11}, {"part": "I", "count": 1, "distances_Å": {"Ta–I": 2.707}, "Hirshfeld_charge_e": -0.36, "Hirshfeld_spin": 0.14}], "angles_degrees": {"Cl–Ta–Cl": [117], "Cl–Ta–I": [122]}, "zero_point_energy_eV": 0.062, "harmonic_wavenumbers_cm⁻¹": "30 50 70 183 328 334", "atoms_Å": "Ta 0.000 0.000 0.000; Cl -0.550 1.207 -1.973; Cl -1.715 -0.208 1.633; I 2.467 -1.048 0.383"}}], "notes_on_the_results": {"doubts": ["The spin–orbit shift, which is only rough for a transition metal's ions, is 0.43 eV for e⁻ + TaCl2I → TaCl2 + I⁺ + 2 e⁻ (and over 0.3 eV for 1 more threshold).", "The singlet of TaCl2I lies too close to its triplet to be sure of its spin.", "The doublet of TaClI lies too close to its quartet to be sure of its spin.", "The methods disagree on the spin of TaCl2: the doublet is lower in ωB97M-V, by up to 0.03 eV. The relaxed TaCl2 is taken as the quartet in every method.", "The methods disagree on the spin of TaCl2⁻: the singlet is lower in r²SCAN-D4, by up to 0.10 eV. The relaxed TaCl2⁻ is taken as the triplet in every method."]}, "run_times": ["search over shapes, conformers and spins, with the learned potential OrbMol-v2, 2 runs (3 to 4 atoms): 11 to 14 s each on 4 vCPUs (AMD EPYC).", "ωB97X-D3(BJ) relaxations of a neutral species, with its vibrations, and its single points in four functionals and with spin–orbit coupling, and its ions at that structure, its Hartree–Fock orbitals and its dipole in small fields, in PySCF (4 atoms): 1,009 s on 8 vCPUs (Intel Xeon).", "CCSD(T) in a quadruple-zeta basis, in PySCF, 6 runs (4 atoms): 499 to 1,229 s each on 16 vCPUs (AMD EPYC).", "search over the ions' shapes, conformers and spins, with the learned potential OrbMol-v2, 2 runs (3 to 4 atoms): 21 to 23 s each on 4 vCPUs (AMD EPYC).", "ωB97X-D3(BJ) relaxations of a cation, with its vibrations, and its single points in four functionals and with spin–orbit coupling, in PySCF (4 atoms): 467 s on 8 vCPUs (AMD EPYC).", "ωB97X-D3(BJ) relaxations of an anion, with its vibrations, and its single points in four functionals and with spin–orbit coupling, in PySCF (4 atoms): 1,072 s on 8 vCPUs (AMD EPYC).", "ωB97X-D3(BJ) relaxations of a neutral species, with its vibrations, and its single points in four functionals and with spin–orbit coupling, in PySCF (3 atoms): 458 s on 4 vCPUs (AMD EPYC).", "CCSD(T) in a quadruple-zeta basis, in PySCF, 7 runs (3 atoms): 155 to 447 s each on 8 vCPUs (AMD EPYC, Intel Xeon).", "ωB97X-D3(BJ) relaxations of a neutral species, with its vibrations, and its single points in four functionals and with spin–orbit coupling, and its ions at that structure, its Hartree–Fock orbitals and its dipole in small fields, in PySCF, 3 runs (1 to 3 atoms): 20 to 495 s each on 4 vCPUs (AMD EPYC).", "CCSD(T) in a quadruple-zeta basis, in PySCF, 6 runs (1 atoms): 6 to 45 s each on 4 vCPUs (AMD EPYC).", "ωB97X-D3(BJ) relaxations of a cation, with its vibrations, and its single points in four functionals and with spin–orbit coupling, in PySCF, 3 runs (1 to 3 atoms): 14 to 596 s each on 4 vCPUs (AMD EPYC).", "ωB97X-D3(BJ) relaxations of an anion, with its vibrations, and its single points in four functionals and with spin–orbit coupling, in PySCF, 3 runs (1 to 3 atoms): 13 to 728 s each on 4 vCPUs (AMD EPYC)."]}